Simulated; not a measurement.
{"formula": "Ra2LuMoO6", "space_group": "Immm", "property": "relaxed structure and formation energy", "method": {"name": "r²SCAN+U (U = 2.7 eV on Mo)", "program": "dft", "known_error": "On oxides and halides with a U in our tests, it missed measured formation enthalpies by 0.03 eV per atom and volumes by 1% on average."}, "notes": ["A learned potential took the relaxation's first steps, and DFT finished it. No distortion of lower symmetry was looked for, except any that an order of spins or orbitals brings, so the crystal may be unstable against one.", "The values with spin–orbit coupling rest on a further run, with no atom moved and the spins started along c. All the others leave it out.", "The hull is built from a list of measured and predicted phases of these elements, in the same method. Most of those were relaxed by a learned potential and then loosely by DFT, which in a few left the potential's cell as it was.", "The energies of the metals with a U, and of O₂, F₂ and Cl₂, each have a shift that is fitted to measured formation enthalpies.", "A label such as O1 counts that element's sites, in the structure's order.", "The formation energy is relative to bcc Ra, hcp Lu (ferromagnetic in r²SCAN, unlike the real metal; the moments lower that metal by about 25 meV per Lu atom), Mo's fitted energy and O₂'s fitted energy.", "Nearly all the compounds of Ra from which the hull is built are copies of like elements' compounds, so a missing competing phase is likelier than usual.", "Radium has no stable isotope, so this crystal is radioactive.", "Its gap is called direct or indirect in the zone of the magnetic cell, which is twice as large as the crystal's primitive cell and folds its bands.", "The gap in r²SCAN+U may be too narrow, but a U on Mo or W can also open a gap in a crystal that is really a metal.", "r²SCAN+U can choose the wrong magnetic order, or give one to a crystal that really has none.", "A U can give moments to a compound with one d electron that really has none, as it does the metal SrVO₃, and VO₂, whose ions really pair.", "With a U, an order of the d orbitals can distort a crystal far more than it really does."], "caution": "Some of these results are doubtful; see the notes after them.", "values": {"formation_energy_eV_per_atom": -3.024, "energy_above_hull_meV_per_atom": 0, "band_gap_eV": 0.79, "gap_is_direct": true, "least_direct_gap_eV": 0.79, "density_g_per_cm3": 9.09, "volume_Å3_per_atom": 14.96, "magnetic_order": "antiferromagnetic", "kind_of_order_is_decided_in_this_method": true, "net_moment_μB_per_formula_unit": 0.0, "formation_energy_with_spin_orbit_eV_per_atom": -3.022, "band_gap_with_spin_orbit_eV": 0.78, "dimensions_of_bonding": 3, "is_polar": false, "nearest_neighbours_Å": {"Mo–O": 1.98, "Lu–O": 2.21, "Ra–O": 2.96}, "neighbours": {"Ra": "12 O (2 at 2.96, 4 at 2.98 and 6 at 2.99 Å) [RaO₁₂ cuboctahedron]", "Lu": "6 O (2 at 2.21 and 4 at 2.22 Å) [LuO₆ octahedron]", "Mo": "6 O (4 at 1.98 and 2 at 2.03 Å) [MoO₆ octahedron]", "O1": "1 Mo at 2.03 Å, 1 Lu at 2.21 Å and 4 Ra (2 at 2.96 and 2 at 2.99 Å)", "O2": "1 Mo at 1.98 Å, 1 Lu at 2.22 Å and 4 Ra (2 at 2.98 and 2 at 2.99 Å)"}, "shortest_distances_of_other_pairs_Å": {"Ra–Mo": 3.63, "Ra–Lu": 3.64}, "lowest_mixture_of_other_formulas": [{"formula": "Ra3Lu2MoO9", "space_group": "P-3m1", "share_of_atoms": 0.75, "formation_energy_eV_per_atom": -3.159, "structure_is_by_analogy": true}, {"formula": "RaMoO3", "space_group": "I4/mmm", "share_of_atoms": 0.25, "formation_energy_eV_per_atom": -2.531, "structure_is_by_analogy": true}], "energy_above_that_mixture_meV_per_atom": -22}, "structure": {"cell": {"a": 5.908, "b": 5.971, "c": 8.48}, "sites": [["Ra", "4i", 0, 0, 0.2508], ["Lu", "2b", 0, 0.5, 0.5], ["Mo", "2d", 0.5, 0, 0.5], ["O", "4j", 0.5, 0, 0.2609], ["O", "8n", 0.233, 0.2626, 0]], "relaxed_in": "r²SCAN+U (U = 2.7 eV on Mo)", "before_relaxation": {"source": "a guess, made by putting other elements into another crystal's structure, with its cell estimated from like compounds, by learned potentials and a fit to DFT's volumes", "space_group": "Fm-3m", "cell": {"a": 8.442}, "sites": [["Ra", "8c", 0.25, 0.25, 0.25], ["Lu", "4a", 0, 0, 0], ["Mo", "4b", 0.5, 0.5, 0.5], ["O", "24e", 0.2626, 0, 0]]}}, "notes_on_the_results": {"notes": ["The crystal's relaxation began in space group Fm-3m with 10 atoms in the primitive cell, and didn't keep that symmetry.", "Through its 12 O, Ra shares faces with 6 Ra, 4 Lu and 4 Mo, and corners with 12 Ra. Through its 6 O, Lu shares faces with 8 Ra, and corners with 6 Mo. Through its 6 O, Mo shares faces with 8 Ra, and corners with 6 Lu.", "Another structure of this formula, one built by analogy with a form of Ba₂SmMoO₆, in space group Fm-3m, is level with the crystal, and has nearly the same volume.", "Occupations of the d shells' natural orbitals, out of 1 for each spin, with U = 2.7 eV on Mo: Mo, majority 0.97, 0.40, 0.39, 0.34, 0.33 and minority 0.38, 0.37, 0.30, 0.29, 0.24.", "The electrons with a U may settle in several states, and this is the lowest that a search found in this cell. The orbitals with a U have less symmetry than the starting structure, and the atoms were free to follow."]}, "run_times": {"relaxation_and_ground_state": ["The learned potential PET-MAD, first guess at the structure, which DFT may not use (10 atoms): 11 s on 4 vCPUs (AMD EPYC).", "r²SCAN+U single point, 17 runs: from 17 s (10 atoms, 5×5×5 k-mesh, light settings) to 2.2 min (20 atoms, 24 k-points, spin-polarised, light settings) on 4 vCPUs (Intel Xeon), summing to 15 min.", "r²SCAN+U single point, 4 runs (64 k-points, spin-polarised, light settings): from 30 s (20 atoms) to 4.0 min (40 atoms) on 16 vCPUs (Intel Xeon), summing to 5.7 min.", "r²SCAN+U search for the lowest filling of the orbitals, 3 runs (spin-polarised, light settings): from 59 s (20 atoms, 15 k-points) to 4.9 min (10 atoms, 16 k-points) on 4 vCPUs (Intel Xeon), summing to 7.6 min.", "r²SCAN+U relaxation (10 atoms, 5×5×5 k-mesh, spin-polarised, 7 steps): 2.2 min on 4 vCPUs (Intel Xeon).", "r²SCAN+U relaxation, 5 runs (spin-polarised): from 34 s (10 atoms, 5×5×5 k-mesh, 4 steps) to 36 min (20 atoms, 200 k-points, 29 steps) on 16 vCPUs, summing to 43 min.", "r²SCAN+U single point with band energies, 4 runs (20 atoms, spin-polarised): from 43 s (50 k-points, bands at 11 k-points) to 2.4 min (200 k-points, bands at 149 k-points) on 16 vCPUs (Intel Xeon), summing to 5.9 min.", "r²SCAN+U+SOC single point with band energies (20 atoms, 50 k-points, bands at 11 k-points): 7.1 min on 16 vCPUs (Intel Xeon).", "Together these used 18 vCPU-hours."]}}